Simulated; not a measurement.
{"fragment": "Ta(NH2)(HI)I2", "formula": "TaH3NI3", "face": "ε-TaN(10-11)", "about": "Part of a network of reactions for the thermal atomic layer deposition of TaN on itself. The slab was cut from the crystal at rev-vdW-DF2's lattice (a = 5.210, c = 2.913 Å), and is 9.2 Å thick, with its lowest 58% of atoms held and N outermost. In rev-vdW-DF2 it had the lowest surface energy of 12 endings with the film's own formula, of 4 low-index faces that aren't polar, each in its smallest cell. In rev-vdW-DF2's tests of this slab with Cl, CO and an adatom, a finer k-mesh than the energies' moved an energy of adsorption by up to 0.02 eV (0.7%), a wider cell (where the site was the same) by 0.006 eV (0.3%), and more held layers by 0.03 eV (1.1%), where the percentages are of those energies' mean size. Vibrations are taken on a rigid slab, so by the reduced mass the stretch of a bond to one of its N, other than H's, can be a quarter or more too low. The film is taken to be this form of the crystal, though it may grow in another, or be amorphous.", "method": "Plane-wave PAW DFT. rev-vdW-DF2 made the structures and vibrations, from starts that learned potentials proposed, and r²SCAN+rVV10, optB88-vdW and RPBE are single points on those structures. optB88-vdW is close kin to rev-vdW-DF2, so their agreement shows little, and RPBE has no dispersion, so it binds large fragments too weakly. A star marks what is adsorbed. Each fragment is alone in its cell on a clean face, where a film that grows is crowded and rough. Energies are electronic, with no zero-point energy unless they say so. The slab is Ta48N48, with its lowest 56 atoms held, in a cell of 1.12 nm² by 27.5 Å, with a dipole correction. Its k-mesh is 2×2 shifted for structures and 3×3 shifted for energies, which are extrapolated from a Gaussian smearing of 0.2 eV. Each energy had a search for lower electronic states. rev-vdW-DF2's also tested for a magnet, and the other methods have spin only where it found one. Free molecules and solids were relaxed in rev-vdW-DF2 too, in cells and meshes of their own, and each method has one cutoff for them and the slab. Atoms count as bonded within 1.22 times the sum of their covalent radii plus 0.1 Å, and hollows of different stacking aren't told apart. Wavenumbers are with the slab held still, so by the reduced mass the stretch of a bond to one of its atoms is too low, by up to about half where that atom is much the lighter.", "search": "The learned potential PET-MAD relaxed 112 starts, which were made by docking it at random sites. It then tried 96 changes to the lowest. Another learned potential relaxed 144 more starts. DFT relaxed 5 of the proposed structures.", "known_errors": ["Against 9 binding energies of H, O and small molecules on Ru, Rh and Ir, derived from measurements, the mean absolute error was 0.33 eV (29% of the mean size) in rev-vdW-DF2, 0.49 (43%) in r²SCAN+rVV10, 0.33 (29%) in optB88-vdW and 0.29 (25%) in RPBE. In rev-vdW-DF2, all of them were too strong. RPBE's error is mostly that of NH₃ and two alkanes, which it binds too weakly or not at all. In rev-vdW-DF2, 7 differences between them of over 0.2 eV (0.61 on average) were 25% off, and 100% had the right sign. So rev-vdW-DF2 missed our pass mark (0.2 eV and 25%, with differences under 50% off and 85% right in sign). Trends between faces are barely tested. No measured case had a halogen, a precursor or a large ligand, or was on Mo or a compound.", "In all 26 whole reactions that were checked against tabulated enthalpies (of metal halides, carbonyls and RuO₄), all four methods put the way from the gaseous precursor to the film too far uphill, by a mean 1.6 to 1.9 eV a molecule (47% to 57% of the mean size). Their spread doesn't show this error, and how it's shared among the steps is unknown.", "A random 75 early fragments were searched again, about three times as hard and from another seed. In rev-vdW-DF2 that found a state over 0.1 eV lower (3% of a mean formation energy) in 6 of them, by at most 0.8 eV. The larger ones among them had had about 50 to 65 starts on PET-MAD, where later ones have 112."], "first_starts_that_became_something_else_on_PET-MAD": {"Ta(NH2)I2* + H* + I*": 43, "Ta(NH2)I3* + H*": 33, "Ta(NH2)(HI)I* + I*": 12, "Ta(NH2)I* + H* + 2 I*": 6, "others": 7}, "formation_energy_eV": {"reaction": "Ta(solid) + 3 HI(g) + NH3(g) → Ta(NH2)(HI)I2* + 1.5 H2(g)", "rev-vdW-DF2": -5.89, "r²SCAN+rVV10": -6.36, "optB88-vdW": -6.18, "RPBE": -3.87, "range": "2.49 eV, 45% of their mean size (0.47 eV without RPBE)", "signs": "agree"}, "in_rev-vdW-DF2": {"bonded": "Ta to 1 N and 4 Ta; I to 1 Ta (×2); N to 1 Ta", "bonds_to_the_slab_Å": {"Ta1–N(s)": [2.15], "Ta1–Ta(s)": [2.82, 2.88, 3.1, 3.41], "I4–Ta(s)": [2.92], "I5–Ta(s)": [2.87], "N6–Ta(s)": [2.2]}, "own_bonds_Å": {"Ta1–I2": 2.91, "I2–H3": 1.67, "Ta1–I4": 2.96, "Ta1–I5": 2.94, "Ta1–N6": 2.14, "N6–H7": 1.03, "N6–H8": 1.02}, "bader_charge_e": -0.41, "bader_charges_e": {"Ta1": 1.14, "I2": 0.06, "H3": -0.05, "I4": -0.51, "I5": -0.51, "N6": -1.26, "H7": 0.37, "H8": 0.37}, "work_function_eV": {"clean": 4.28, "with_it": 3.98}, "d_band_centre_of_the_bonded_atoms_when_clean_eV": 0.9, "largest_move_of_a_slab_atom_Å": 0.25, "wavenumbers_cm-1": "30 34 48 51 58 75 79 99 115 126 129 152 258 262 397 402 491 662 765 772 1506 1886 3323 3405", "structure_Å": "Ta1 0.00 0.00 1.32; I2 2.57 0.39 2.63; H3 2.38 1.92 3.28; I4 -0.37 -2.76 2.33; I5 -0.60 2.67 2.38; N6 -2.13 -0.12 1.48; H7 -2.55 -1.03 1.69; H8 -2.61 0.59 2.04; Ta(s) 1.01 0.40 -1.28; Ta(s) -2.35 0.32 -0.67; Ta(s) -0.24 2.90 -0.46; Ta(s) -0.28 -2.19 -0.53; N(s) 1.39 -1.14 0.14"}, "doubts": ["Some of these results are doubtful; see the notes after them."], "notes_on_the_results": {"doubts": ["In DFT 3 of its 5 starts didn't stay whole, and the lowest of those became Ta(NH2)I3* + H*, so this minimum may be a high and short-lived one, whose energy is no guide to how strongly the face binds it."]}, "run_times": ["a search for a fragment's poses with the learned potential PET-MAD (104 atoms): 1,029 s on 16 vCPUs (Intel Xeon).", "relaxations with a learned potential, and not DFT (104 atoms): 31 s on one shared H100.", "rev-vdW-DF2 relaxation of a slab, 6 runs (96 to 104 atoms): 72 to 2,015 s each on 16 vCPUs (AMD EPYC, Intel Xeon).", "rev-vdW-DF2 single point on a slab, with a search for lower electronic states, 3 runs (96 to 104 atoms): 88 to 1,151 s each on 16 vCPUs (AMD EPYC, Intel Xeon).", "r²SCAN+rVV10 single point on a slab, with a search for lower electronic states, 2 runs (96 to 104 atoms): 280 to 444 s each on 16 vCPUs (AMD EPYC, Intel Xeon).", "optB88-vdW single point on a slab, with a search for lower electronic states, 2 runs (96 to 104 atoms): 113 to 127 s each on 16 vCPUs (AMD EPYC, Intel Xeon).", "RPBE single point on a slab, with a search for lower electronic states, 2 runs (96 to 104 atoms): 103 to 124 s each on 16 vCPUs (AMD EPYC, Intel Xeon).", "rev-vdW-DF2 force constants of an adsorbate by finite differences in the DFT code, 2 runs (104 atoms): 721 to 954 s each on 16 vCPUs (AMD EPYC)."]}